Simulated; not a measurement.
{"formula": "YTeO3(NO3)", "space_group": "Cmce", "property": "infrared spectrum", "method": {"name": "r²SCAN+rVV10, from the harmonic vibrations at Γ and the Born charges, with the response to a field in r²SCAN", "program": "dft", "known_error": "In our tests of r²SCAN on 200 measured infrared and Raman lines of 41 crystals, half of the frequencies were within 1.6% and nine in ten within 7%, soft ones worst, but no intensity was compared with a measurement."}, "notes": ["By symmetry, the optical modes are 16Ag + 11B1g + 10B2g + 17B3g, seen in Raman spectra alone; 16B1u + 15B2u + 10B3u, seen in infrared spectra alone; and 10Au, seen in neither.", "Only a few kinds of bond are examined in naming a mode's motion, so it may also stretch others.", "The lines are at their harmonic, transverse frequencies. Stability away from Γ wasn't calculated. Intensities are areas, averaged over directions and for a mole of the formula as it's written. A relative one has the largest as 100, and is null where symmetry forbids the line. Brackets give the direction of the field that is absorbed. Only the main shares of the kinetic energy are given.", "The values leave out spin–orbit coupling.", "The remaining notes are on the crystal's structure and ground state.", "The gap in r²SCAN+rVV10 is typically 20 to 30% too narrow, by our tests."], "structure": {"cell": {"a": 7.671, "b": 15.312, "c": 8.726}, "sites": [["Y", "8f", 0, 0.227, 0.0066], ["N", "8f", 0, 0.1015, 0.2616], ["Te", "8e", 0.25, 0.3952, 0.25], ["O", "8f", 0, 0.053, 0.3714], ["O", "8f", 0, 0.0761, 0.1249], ["O", "8f", 0, 0.1335, 0.8044], ["O", "8f", 0, 0.1859, 0.2783], ["O", "16g", 0.219, 0.1817, 0.5819]], "relaxed_in": "r²SCAN+rVV10", "starting_structure": "a calculated one from the Open Quantum Materials Database"}, "values": {"infrared_active_lines": 41, "strongest_line_cm-1": 316, "its_intensity_km_per_mol": 1903, "total_intensity_km_per_mol": 6269, "highest_polar_longitudinal_frequency_cm-1": 1562, "lines": [{"frequency_cm-1": 59, "symmetry": "B1u (∥ c)", "relative_intensity": 0, "raman_active": false, "kinetic_energy": "Y 42%, O 32%, Te 20%"}, {"frequency_cm-1": 60, "symmetry": "B1g", "relative_intensity": null, "raman_active": true, "kinetic_energy": "O 90%", "motion": "turns NO₃ groups"}, {"frequency_cm-1": 69, "symmetry": "Au", "relative_intensity": null, "raman_active": false, "kinetic_energy": "O 77%, N 20%", "motion": "shifts NO₃ groups"}, {"frequency_cm-1": 72, "symmetry": "B2g", "relative_intensity": null, "raman_active": true, "kinetic_energy": "O 85%"}, {"frequency_cm-1": 74, "symmetry": "B3u (∥ a)", "relative_intensity": 0, "raman_active": false, "kinetic_energy": "O 90%", "motion": "turns NO₃ groups"}, {"frequency_cm-1": 84, "symmetry": "B1g", "relative_intensity": null, "raman_active": true, "kinetic_energy": "O 79%", "motion": "shifts NO₃ groups"}, {"frequency_cm-1": 89, "symmetry": "Ag", "relative_intensity": null, "raman_active": true, "kinetic_energy": "Y 49%, O 39%"}, {"frequency_cm-1": 90, "symmetry": "Au", "relative_intensity": null, "raman_active": false, "kinetic_energy": "O 89%", "motion": "turns NO₃ groups"}, {"frequency_cm-1": 94, "symmetry": "B1g", "relative_intensity": null, "raman_active": true, "kinetic_energy": "Te 84%"}, {"frequency_cm-1": 96, "symmetry": "B3g", "relative_intensity": null, "raman_active": true, "kinetic_energy": "O 43%, Te 35%, Y 16%"}, {"frequency_cm-1": 98, "symmetry": "B3u (∥ a)", "relative_intensity": 3, "raman_active": false, "kinetic_energy": "O 74%"}, {"frequency_cm-1": 99, "symmetry": "B2g", "relative_intensity": null, "raman_active": true, "kinetic_energy": "O 81%"}, {"frequency_cm-1": 109, "symmetry": "B3g", "relative_intensity": null, "raman_active": true, "kinetic_energy": "O 47%, Y 32%"}, {"frequency_cm-1": 123, "symmetry": "Ag", "relative_intensity": null, "raman_active": true, "kinetic_energy": "O 50%, Te 28%, Y 15%"}, {"frequency_cm-1": 125, "symmetry": "B2g", "relative_intensity": null, "raman_active": true, "kinetic_energy": "O 71%, Te 17%", "motion": "turns NO₃ groups"}, {"frequency_cm-1": 127, "symmetry": "B2u (∥ b)", "relative_intensity": 0, "raman_active": false, "kinetic_energy": "O 41%, Y 26%, Te 22%"}, {"frequency_cm-1": 127, "symmetry": "B3u (∥ a)", "relative_intensity": 1, "raman_active": false, "kinetic_energy": "O 50%, Te 35%"}, {"frequency_cm-1": 128, "symmetry": "Au", "relative_intensity": null, "raman_active": false, "kinetic_energy": "Y 52%, O 47%"}, {"frequency_cm-1": 129, "symmetry": "B1g", "relative_intensity": null, "raman_active": true, "kinetic_energy": "Te 68%, O 18%"}, {"frequency_cm-1": 137, "symmetry": "B1u (∥ c)", "relative_intensity": 2, "raman_active": false, "kinetic_energy": "O 73%"}, {"frequency_cm-1": 138, "symmetry": "B2u (∥ b)", "relative_intensity": 0, "raman_active": false, "kinetic_energy": "O 83%, N 15%", "motion": "shifts NO₃ groups"}, {"frequency_cm-1": 141, "symmetry": "B1g", "relative_intensity": null, "raman_active": true, "kinetic_energy": "O 95%", "motion": "turns NO₃ groups"}, {"frequency_cm-1": 142, "symmetry": "B3g", "relative_intensity": null, "raman_active": true, "kinetic_energy": "O 62%, Y 21%"}, {"frequency_cm-1": 148, "symmetry": "B3u (∥ a)", "relative_intensity": 0, "raman_active": false, "kinetic_energy": "Te 75%, O 23%"}, {"frequency_cm-1": 151, "symmetry": "Au", "relative_intensity": null, "raman_active": false, "kinetic_energy": "O 52%, Te 24%, Y 24%"}, {"frequency_cm-1": 153, "symmetry": "B3g", "relative_intensity": null, "raman_active": true, "kinetic_energy": "Te 35%, Y 34%, O 27%"}, {"frequency_cm-1": 158, "symmetry": "B3u (∥ a)", "relative_intensity": 0, "raman_active": false, "kinetic_energy": "O 41%, Y 40%, Te 18%"}, {"frequency_cm-1": 164, "symmetry": "Ag", "relative_intensity": null, "raman_active": true, "kinetic_energy": "O 51%, Te 26%, Y 17%"}, {"frequency_cm-1": 165, "symmetry": "B2g", "relative_intensity": null, "raman_active": true, "kinetic_energy": "O 56%, Te 41%"}, {"frequency_cm-1": 166, "symmetry": "B1u (∥ c)", "relative_intensity": 3, "raman_active": false, "kinetic_energy": "O 56%, Y 21%, Te 17%"}, {"frequency_cm-1": 167, "symmetry": "Au", "relative_intensity": null, "raman_active": false, "kinetic_energy": "Te 47%, O 39%"}, {"frequency_cm-1": 169, "symmetry": "Ag", "relative_intensity": null, "raman_active": true, "kinetic_energy": "Y 66%, Te 18%, O 15%"}, {"frequency_cm-1": 177, "symmetry": "B1g", "relative_intensity": null, "raman_active": true, "kinetic_energy": "O 69%, Y 30%"}, {"frequency_cm-1": 181, "symmetry": "B1u (∥ c)", "relative_intensity": 1, "raman_active": false, "kinetic_energy": "O 71%, Y 16%", "motion": "shifts NO₃ groups"}, {"frequency_cm-1": 184, "symmetry": "Ag", "relative_intensity": null, "raman_active": true, "kinetic_energy": "O 75%"}, {"frequency_cm-1": 184, "symmetry": "B2u (∥ b)", "relative_intensity": 2, "raman_active": false, "kinetic_energy": "O 76%, Y 20%"}, {"frequency_cm-1": 198, "symmetry": "B1u (∥ c)", "relative_intensity": 0, "raman_active": false, "kinetic_energy": "O 89%"}, {"frequency_cm-1": 200, "symmetry": "B3g", "relative_intensity": null, "raman_active": true, "kinetic_energy": "O 87%"}, {"frequency_cm-1": 205, "symmetry": "B3u (∥ a)", "relative_intensity": 1, "raman_active": false, "kinetic_energy": "O 97%"}, {"frequency_cm-1": 212, "symmetry": "Ag", "relative_intensity": null, "raman_active": true, "kinetic_energy": "O 72%, Y 23%"}, {"frequency_cm-1": 218, "symmetry": "B3g", "relative_intensity": null, "raman_active": true, "kinetic_energy": "O 80%, Te 18%"}, {"frequency_cm-1": 225, "symmetry": "B2u (∥ b)", "relative_intensity": 1, "raman_active": false, "kinetic_energy": "O 47%, Y 47%"}, {"frequency_cm-1": 232, "symmetry": "B3g", "relative_intensity": null, "raman_active": true, "kinetic_energy": "O 47%, Y 42%"}, {"frequency_cm-1": 240, "symmetry": "B2u (∥ b)", "relative_intensity": 0, "raman_active": false, "kinetic_energy": "O 86%", "motion": "turns NO₃ groups"}, {"frequency_cm-1": 245, "symmetry": "B1u (∥ c)", "relative_intensity": 0, "raman_active": false, "kinetic_energy": "Te 58%, O 34%"}, {"frequency_cm-1": 251, "symmetry": "B2g", "relative_intensity": null, "raman_active": true, "kinetic_energy": "Y 77%"}, {"frequency_cm-1": 253, "symmetry": "B1g", "relative_intensity": null, "raman_active": true, "kinetic_energy": "Y 53%, O 28%, Te 19%"}, {"frequency_cm-1": 253, "symmetry": "B3g", "relative_intensity": null, "raman_active": true, "kinetic_energy": "O 67%, Y 18%"}, {"frequency_cm-1": 262, "symmetry": "B1u (∥ c)", "relative_intensity": 2, "raman_active": false, "kinetic_energy": "O 53%, Te 25%, Y 20%"}, {"frequency_cm-1": 265, "symmetry": "Ag", "relative_intensity": null, "raman_active": true, "kinetic_energy": "O 74%, Y 19%"}, {"frequency_cm-1": 276, "symmetry": "B3g", "relative_intensity": null, "raman_active": true, "kinetic_energy": "Te 51%, Y 29%, O 18%"}, {"frequency_cm-1": 276, "symmetry": "B1u (∥ c)", "relative_intensity": 3, "raman_active": false, "kinetic_energy": "Y 43%, O 41%"}, {"frequency_cm-1": 283, "symmetry": "B2u (∥ b)", "relative_intensity": 4, "raman_active": false, "kinetic_energy": "O 48%, Y 42%"}, {"frequency_cm-1": 296, "symmetry": "B2g", "relative_intensity": null, "raman_active": true, "kinetic_energy": "O 77%, Te 22%"}, {"frequency_cm-1": 299, "symmetry": "Ag", "relative_intensity": null, "raman_active": true, "kinetic_energy": "O 91%"}, {"frequency_cm-1": 310, "symmetry": "B1g", "relative_intensity": null, "raman_active": true, "kinetic_energy": "O 93%", "motion": "stretches Te–O"}, {"frequency_cm-1": 314, "symmetry": "Au", "relative_intensity": null, "raman_active": false, "kinetic_energy": "O 84%, Te 15%"}, {"frequency_cm-1": 316, "symmetry": "B3u (∥ a)", "relative_intensity": 100, "raman_active": false, "kinetic_energy": "O 83%"}, {"frequency_cm-1": 319, "symmetry": "B2u (∥ b)", "relative_intensity": 3, "raman_active": false, "kinetic_energy": "O 59%, Y 26%"}, {"frequency_cm-1": 406, "symmetry": "B2u (∥ b)", "relative_intensity": 8, "raman_active": false, "kinetic_energy": "O 94%"}, {"frequency_cm-1": 409, "symmetry": "Ag", "relative_intensity": null, "raman_active": true, "kinetic_energy": "O 94%"}, {"frequency_cm-1": 411, "symmetry": "B1u (∥ c)", "relative_intensity": 9, "raman_active": false, "kinetic_energy": "O 96%"}, {"frequency_cm-1": 413, "symmetry": "Au", "relative_intensity": null, "raman_active": false, "kinetic_energy": "O 95%"}, {"frequency_cm-1": 420, "symmetry": "B2g", "relative_intensity": null, "raman_active": true, "kinetic_energy": "O 99%"}, {"frequency_cm-1": 436, "symmetry": "B3g", "relative_intensity": null, "raman_active": true, "kinetic_energy": "O 96%"}, {"frequency_cm-1": 497, "symmetry": "B3g", "relative_intensity": null, "raman_active": true, "kinetic_energy": "O 88%"}, {"frequency_cm-1": 523, "symmetry": "B1u (∥ c)", "relative_intensity": 19, "raman_active": false, "kinetic_energy": "O 87%"}, {"frequency_cm-1": 528, "symmetry": "Ag", "relative_intensity": null, "raman_active": true, "kinetic_energy": "O 97%"}, {"frequency_cm-1": 562, "symmetry": "B2u (∥ b)", "relative_intensity": 2, "raman_active": false, "kinetic_energy": "O 97%"}, {"frequency_cm-1": 586, "symmetry": "B3u (∥ a)", "relative_intensity": 22, "raman_active": false, "kinetic_energy": "O 94%", "motion": "stretches Te–O"}, {"frequency_cm-1": 601, "symmetry": "B1g", "relative_intensity": null, "raman_active": true, "kinetic_energy": "O 97%", "motion": "stretches Te–O"}, {"frequency_cm-1": 605, "symmetry": "Au", "relative_intensity": null, "raman_active": false, "kinetic_energy": "O 96%", "motion": "stretches Te–O"}, {"frequency_cm-1": 642, "symmetry": "B2g", "relative_intensity": null, "raman_active": true, "kinetic_energy": "O 98%", "motion": "stretches Te–O"}, {"frequency_cm-1": 661, "symmetry": "B1u (∥ c)", "relative_intensity": 24, "raman_active": false, "kinetic_energy": "O 93%", "motion": "stretches Te–O"}, {"frequency_cm-1": 664, "symmetry": "B3u (∥ a)", "relative_intensity": 0, "raman_active": false, "kinetic_energy": "O 94%", "motion": "stretches Te–O"}, {"frequency_cm-1": 708, "symmetry": "B3g", "relative_intensity": null, "raman_active": true, "kinetic_energy": "O 95%", "motion": "bends NO₃ groups"}, {"frequency_cm-1": 709, "symmetry": "B2u (∥ b)", "relative_intensity": 0, "raman_active": false, "kinetic_energy": "O 96%", "motion": "bends NO₃ groups"}, {"frequency_cm-1": 710, "symmetry": "Ag", "relative_intensity": null, "raman_active": true, "kinetic_energy": "O 95%", "motion": "bends NO₃ groups"}, {"frequency_cm-1": 711, "symmetry": "B1u (∥ c)", "relative_intensity": 0, "raman_active": false, "kinetic_energy": "O 96%", "motion": "bends NO₃ groups"}, {"frequency_cm-1": 713, "symmetry": "B1g", "relative_intensity": null, "raman_active": true, "kinetic_energy": "O 94%", "motion": "stretches Te–O"}, {"frequency_cm-1": 732, "symmetry": "B2u (∥ b)", "relative_intensity": 15, "raman_active": false, "kinetic_energy": "O 93%", "motion": "stretches Te–O"}, {"frequency_cm-1": 740, "symmetry": "B3g", "relative_intensity": null, "raman_active": true, "kinetic_energy": "O 92%", "motion": "stretches Te–O"}, {"frequency_cm-1": 762, "symmetry": "Ag", "relative_intensity": null, "raman_active": true, "kinetic_energy": "O 94%", "motion": "stretches Te–O"}, {"frequency_cm-1": 770, "symmetry": "B1u (∥ c)", "relative_intensity": 2, "raman_active": false, "kinetic_energy": "O 93%", "motion": "bends NO₃ groups"}, {"frequency_cm-1": 773, "symmetry": "Ag", "relative_intensity": null, "raman_active": true, "kinetic_energy": "O 93%", "motion": "bends NO₃ groups"}, {"frequency_cm-1": 776, "symmetry": "B2u (∥ b)", "relative_intensity": 0, "raman_active": false, "kinetic_energy": "O 93%", "motion": "bends NO₃ groups"}, {"frequency_cm-1": 782, "symmetry": "B3g", "relative_intensity": null, "raman_active": true, "kinetic_energy": "O 93%", "motion": "bends NO₃ groups"}, {"frequency_cm-1": 783, "symmetry": "Au", "relative_intensity": null, "raman_active": false, "kinetic_energy": "O 96%", "motion": "stretches Te–O"}, {"frequency_cm-1": 793, "symmetry": "B2g", "relative_intensity": null, "raman_active": true, "kinetic_energy": "O 90%", "motion": "stretches Te–O"}, {"frequency_cm-1": 799, "symmetry": "B1g", "relative_intensity": null, "raman_active": true, "kinetic_energy": "N 77%, O 23%", "motion": "bends NO₃ groups"}, {"frequency_cm-1": 800, "symmetry": "B3u (∥ a)", "relative_intensity": 0, "raman_active": false, "kinetic_energy": "N 77%, O 23%", "motion": "bends NO₃ groups"}, {"frequency_cm-1": 806, "symmetry": "Au", "relative_intensity": null, "raman_active": false, "kinetic_energy": "N 77%, O 23%", "motion": "bends NO₃ groups"}, {"frequency_cm-1": 806, "symmetry": "B2g", "relative_intensity": null, "raman_active": true, "kinetic_energy": "N 71%, O 29%", "motion": "bends NO₃ groups"}, {"frequency_cm-1": 1040, "symmetry": "B1u (∥ c)", "relative_intensity": 0, "raman_active": false, "kinetic_energy": "O 91%", "motion": "stretches N–O"}, {"frequency_cm-1": 1041, "symmetry": "B2u (∥ b)", "relative_intensity": 9, "raman_active": false, "kinetic_energy": "O 92%", "motion": "stretches N–O"}, {"frequency_cm-1": 1043, "symmetry": "B3g", "relative_intensity": null, "raman_active": true, "kinetic_energy": "O 91%", "motion": "stretches N–O"}, {"frequency_cm-1": 1048, "symmetry": "Ag", "relative_intensity": null, "raman_active": true, "kinetic_energy": "O 93%", "motion": "stretches N–O"}, {"frequency_cm-1": 1293, "symmetry": "B1u (∥ c)", "relative_intensity": 9, "raman_active": false, "kinetic_energy": "N 65%, O 35%", "motion": "stretches N–O antisymmetrically"}, {"frequency_cm-1": 1297, "symmetry": "B3g", "relative_intensity": null, "raman_active": true, "kinetic_energy": "N 65%, O 35%", "motion": "stretches N–O antisymmetrically"}, {"frequency_cm-1": 1299, "symmetry": "B2u (∥ b)", "relative_intensity": 32, "raman_active": false, "kinetic_energy": "N 66%, O 34%", "motion": "stretches N–O antisymmetrically"}, {"frequency_cm-1": 1308, "symmetry": "Ag", "relative_intensity": null, "raman_active": true, "kinetic_energy": "N 66%, O 33%", "motion": "stretches N–O antisymmetrically"}, {"frequency_cm-1": 1525, "symmetry": "B2u (∥ b)", "relative_intensity": 17, "raman_active": false, "kinetic_energy": "N 68%, O 32%", "motion": "stretches N–O antisymmetrically"}, {"frequency_cm-1": 1538, "symmetry": "B1u (∥ c)", "relative_intensity": 30, "raman_active": false, "kinetic_energy": "N 68%, O 32%", "motion": "stretches N–O antisymmetrically"}, {"frequency_cm-1": 1542, "symmetry": "Ag", "relative_intensity": null, "raman_active": true, "kinetic_energy": "N 68%, O 32%", "motion": "stretches N–O antisymmetrically"}, {"frequency_cm-1": 1554, "symmetry": "B3g", "relative_intensity": null, "raman_active": true, "kinetic_energy": "N 68%, O 32%", "motion": "stretches N–O antisymmetrically"}]}, "ground_state": {"method": "r²SCAN+rVV10", "program": "dft", "energy_above_hull_meV_per_atom": 20, "magnetic_order": "none"}, "notes_on_the_results": {"notes": ["The Born charges, as means over directions and each element's atoms, are 3.76 for Y, 1.92 for N, 4.06 for Te and −1.62 for O. A line's dipole needn't follow from the mean Born charges, since their principal values run from 0.12 to 3.14 for N, from 2.56 to 6.44 for Te and from −4.58 to −0.33 for O."]}, "run_times": {"this_property": ["r²SCAN+rVV10 finite-difference Γ-point phonons with their ground state (36 atoms, 3×3×3 k-mesh): 5.8 min on 16 vCPUs (Intel Xeon).", "r²SCAN DFPT permittivity and Born charges with their ground state (36 atoms, 3×3×3 k-mesh, further k-points of its own for the field's response): 38 s on 16 vCPUs (AMD EPYC).", "Together these used 1.7 vCPU-hours."]}}